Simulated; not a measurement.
{"series": "Guests in place of W at 0.0 and 4.4 Å in W(110)", "what_changes": "the guest", "about": "These values are gathered from the members' own records, and the series may have further members that aren't given here. A pair of members is compared in the methods that have both. The methods disagree on it if two put it in opposite orders, each by more than any stated margin, and it's otherwise too close to tell if one is within that margin. Signs are counted likewise. A percentage is null where the mean size is within the margin. Agreement between methods doesn't show that they're right.", "quantities": [{"quantity": "the formation energy at the inner site, in eV", "methods_and_checks": ["Plane-wave PAW DFT in VASP 6.6.1, with its usual datasets at 450 eV. rev-vdW-DF2 made the structures, from the proposals of the learned potential PET-MAD. RPBE, BEEF-vdW and r²SCAN+rVV10 are single points on those, with all lengths scaled to each one's own lattice. The face is an ideal one, in a small cell with no other defect, and energies are electronic unless they say otherwise. The outer site is that element's outermost, and the inner one the deepest that was calculated on the same sublattice, each with its depth under the face's outermost atoms. B, C, N, O, P, S, the halogens, Ga, As, In and Sb are counted from their hydrides less H2, H from H2, Mn from its free atom, and the rest from their solids. Our check against measurements, mostly quoted ones, had only lone atoms in pure metals, with no halogen and only two on a lattice site. It added the interstitials' zero-point energies. For the deepest H's energy against the enthalpy of solution in the bulk, in 14 cases (H), rev-vdW-DF2 was off by a mean 0.11 eV (24% of their mean size), and by 21% in the changes between them, which met our mark. The first figure is 42% in RPBE, 52% in BEEF-vdW and 23% in r²SCAN+rVV10. For the face's state against the deepest, beside the enthalpy of segregation, in 15 cases (C, S, Si and H), rev-vdW-DF2 was off by a mean 0.29 eV (23% of their mean size), and by 56% in the changes between them, which missed our mark. The first figure is 25% in RPBE, 25% in BEEF-vdW and 30% in r²SCAN+rVV10. Those on a lattice site were off by 0.70 eV (50%) and 0.75 eV (79%), against measurements that we had marked beforehand as weak."], "members": [{"member": "H", "note": "At 0.0 Å the guest lies 1.7 Å off the site, at the side of the vacancy, whose own cost these energies include. At 4.4 Å the guest lies 1.3 Å off the site, at the side of the vacancy, whose own cost these energies include. The state at 0.0 Å isn't the lowest that was found. A structure with the guest over 2.4 Å from the site lies 0.16 eV lower, in rev-vdW-DF2 on the structures' mesh, and such structures weren't sought for themselves.", "rev-vdW-DF2": 3.01, "RPBE": 3.02, "BEEF-vdW": 3.29, "r²SCAN+rVV10": 3.28}, {"member": "B", "note": "At 4.4 Å the guest lies 0.8 Å off the site, beside or over the vacancy, rather than in it.", "rev-vdW-DF2": 1.47, "RPBE": 1.72, "BEEF-vdW": 1.77, "r²SCAN+rVV10": 1.85}, {"member": "C", "note": "At 0.0 Å the guest lies 1.3 Å off the site, beside or over the vacancy, rather than in it. At 4.4 Å the guest lies 1.3 Å off the site, beside or over the vacancy, rather than in it.", "rev-vdW-DF2": 4.14, "RPBE": 4.49, "BEEF-vdW": 4.4, "r²SCAN+rVV10": 4.72}, {"member": "N", "note": "At 0.0 Å the guest lies 1.4 Å off the site, beside or over the vacancy, rather than in it. At 4.4 Å the guest lies 1.4 Å off the site, beside or over the vacancy, rather than in it. The state at 0.0 Å isn't the lowest that was found. A structure with the guest over 2.4 Å from the site lies 0.60 eV lower, in rev-vdW-DF2 on the structures' mesh, and such structures weren't sought for themselves.", "rev-vdW-DF2": 2.82, "RPBE": 3.31, "BEEF-vdW": 3.22, "r²SCAN+rVV10": 3.31}, {"member": "O", "note": "At 4.4 Å the guest lies 1.3 Å off the site, beside or over the vacancy, rather than in it.", "rev-vdW-DF2": 3.07, "RPBE": 3.6, "BEEF-vdW": 3.47, "r²SCAN+rVV10": 3.42}, {"member": "F", "note": "At 0.0 Å the guest lies 2.0 Å off the site, beside or over the vacancy, rather than in it. At 4.4 Å the guest lies 0.9 Å off the site, beside or over the vacancy, rather than in it. The state at 0.0 Å isn't the lowest that was found. A structure with the guest over 2.4 Å from the site lies 0.19 eV lower, in rev-vdW-DF2 on the structures' mesh, and such structures weren't sought for themselves.", "rev-vdW-DF2": 4.61, "RPBE": 5.04, "BEEF-vdW": 4.89, "r²SCAN+rVV10": 4.92}, {"member": "Mg", "rev-vdW-DF2": 1.19, "RPBE": 1.23, "BEEF-vdW": 1.26, "r²SCAN+rVV10": 1.34}, {"member": "Al", "rev-vdW-DF2": 0.08, "RPBE": 0.07, "BEEF-vdW": 0.08, "r²SCAN+rVV10": 0.06}, {"member": "Si", "rev-vdW-DF2": 0.5}, {"member": "P"}, {"member": "S", "note": "At 0.0 Å the guest lies 1.7 Å off the site, beside or over the vacancy, rather than in it. The state at 0.0 Å isn't the lowest that was found. A structure with the guest over 2.4 Å from the site lies 0.05 eV lower, in rev-vdW-DF2 on the structures' mesh, and such structures weren't sought for themselves.", "rev-vdW-DF2": 2.08, "RPBE": 2.79, "BEEF-vdW": 2.52, "r²SCAN+rVV10": 2.69}, {"member": "Cl", "note": "At 0.0 Å the guest lies 2.0 Å off the site, beside or over the vacancy, rather than in it.", "rev-vdW-DF2": 4.71, "RPBE": 5.49, "BEEF-vdW": 5.26, "r²SCAN+rVV10": 5.38}, {"member": "Sc", "rev-vdW-DF2": -0.02, "BEEF-vdW": 0.08}, {"member": "Ti", "BEEF-vdW": -0.8}, {"member": "Mn", "rev-vdW-DF2": -3.3, "RPBE": -2.71, "BEEF-vdW": -2.77, "r²SCAN+rVV10": -2.87}, {"member": "Ni", "rev-vdW-DF2": 1.07, "RPBE": 1.05, "BEEF-vdW": 1.09, "r²SCAN+rVV10": 1.28}, {"member": "Cu", "rev-vdW-DF2": 1.46, "RPBE": 1.45, "BEEF-vdW": 1.51, "r²SCAN+rVV10": 1.62}, {"member": "Zn", "rev-vdW-DF2": 1.13, "RPBE": 1.16, "r²SCAN+rVV10": 1.19}, {"member": "Ga"}, {"member": "Ge", "rev-vdW-DF2": 1.13, "RPBE": 1.19, "BEEF-vdW": 1.22, "r²SCAN+rVV10": 1.17}, {"member": "As"}, {"member": "Br", "note": "At 0.0 Å the guest lies 2.1 Å off the site, beside or over the vacancy, rather than in it.", "rev-vdW-DF2": 4.7, "RPBE": 5.5, "BEEF-vdW": 5.25, "r²SCAN+rVV10": 5.47}, {"member": "Zr", "rev-vdW-DF2": -0.08, "RPBE": 0.01, "BEEF-vdW": -0.01, "r²SCAN+rVV10": 0.04}, {"member": "Nb"}, {"member": "Mo", "rev-vdW-DF2": -0.03, "RPBE": -0.03, "BEEF-vdW": -0.03, "r²SCAN+rVV10": -0.03}, {"member": "Ru"}, {"member": "Rh"}, {"member": "Pd", "RPBE": 1.25, "BEEF-vdW": 1.34, "r²SCAN+rVV10": 1.4}, {"member": "Ag", "rev-vdW-DF2": 2.38, "RPBE": 2.5, "BEEF-vdW": 2.6, "r²SCAN+rVV10": 2.63}, {"member": "In", "BEEF-vdW": 0.04}, {"member": "Sn", "rev-vdW-DF2": 1.79, "RPBE": 1.91, "BEEF-vdW": 1.88, "r²SCAN+rVV10": 1.76}, {"member": "Sb"}, {"member": "I", "note": "At 0.0 Å the guest lies 2.0 Å off the site, beside or over the vacancy, rather than in it.", "rev-vdW-DF2": 4.61, "RPBE": 5.37, "BEEF-vdW": 5.01, "r²SCAN+rVV10": 5.2}, {"member": "Hf"}, {"member": "Ta"}, {"member": "Ir", "rev-vdW-DF2": 0.7, "RPBE": 0.7}, {"member": "Pt"}]}, {"quantity": "the energy at the outer site over that at the inner, in eV", "methods_and_checks": ["Plane-wave PAW DFT in VASP 6.6.1, with its usual datasets at 450 eV. rev-vdW-DF2 made the structures, from the proposals of the learned potential PET-MAD. RPBE, BEEF-vdW and r²SCAN+rVV10 are single points on those, with all lengths scaled to each one's own lattice. The face is an ideal one, in a small cell with no other defect, and energies are electronic unless they say otherwise. The outer site is that element's outermost, and the inner one the deepest that was calculated on the same sublattice, each with its depth under the face's outermost atoms. B, C, N, O, P, S, the halogens, Ga, As, In and Sb are counted from their hydrides less H2, H from H2, Mn from its free atom, and the rest from their solids. Our check against measurements, mostly quoted ones, had only lone atoms in pure metals, with no halogen and only two on a lattice site. It added the interstitials' zero-point energies. For the deepest H's energy against the enthalpy of solution in the bulk, in 14 cases (H), rev-vdW-DF2 was off by a mean 0.11 eV (24% of their mean size), and by 21% in the changes between them, which met our mark. The first figure is 42% in RPBE, 52% in BEEF-vdW and 23% in r²SCAN+rVV10. For the face's state against the deepest, beside the enthalpy of segregation, in 15 cases (C, S, Si and H), rev-vdW-DF2 was off by a mean 0.29 eV (23% of their mean size), and by 56% in the changes between them, which missed our mark. The first figure is 25% in RPBE, 25% in BEEF-vdW and 30% in r²SCAN+rVV10. Those on a lattice site were off by 0.70 eV (50%) and 0.75 eV (79%), against measurements that we had marked beforehand as weak."], "members": [{"member": "H", "note": "At 0.0 Å the guest lies 1.7 Å off the site, at the side of the vacancy, whose own cost these energies include. At 4.4 Å the guest lies 1.3 Å off the site, at the side of the vacancy, whose own cost these energies include. The state at 0.0 Å isn't the lowest that was found. A structure with the guest over 2.4 Å from the site lies 0.16 eV lower, in rev-vdW-DF2 on the structures' mesh, and such structures weren't sought for themselves.", "rev-vdW-DF2": -1.98, "RPBE": -1.9, "BEEF-vdW": -2.14, "r²SCAN+rVV10": -2.11}, {"member": "B", "note": "At 4.4 Å the guest lies 0.8 Å off the site, beside or over the vacancy, rather than in it.", "rev-vdW-DF2": -1.58, "RPBE": -1.56, "BEEF-vdW": -1.71, "r²SCAN+rVV10": -1.84}, {"member": "C", "note": "At 0.0 Å the guest lies 1.3 Å off the site, beside or over the vacancy, rather than in it. At 4.4 Å the guest lies 1.3 Å off the site, beside or over the vacancy, rather than in it.", "rev-vdW-DF2": -1.63, "RPBE": -1.68, "BEEF-vdW": -1.84, "r²SCAN+rVV10": -1.91}, {"member": "N", "note": "At 0.0 Å the guest lies 1.4 Å off the site, beside or over the vacancy, rather than in it. At 4.4 Å the guest lies 1.4 Å off the site, beside or over the vacancy, rather than in it. The state at 0.0 Å isn't the lowest that was found. A structure with the guest over 2.4 Å from the site lies 0.60 eV lower, in rev-vdW-DF2 on the structures' mesh, and such structures weren't sought for themselves.", "rev-vdW-DF2": -2.15, "RPBE": -2.23, "BEEF-vdW": -2.4, "r²SCAN+rVV10": -2.4}, {"member": "F", "note": "At 0.0 Å the guest lies 2.0 Å off the site, beside or over the vacancy, rather than in it. At 4.4 Å the guest lies 0.9 Å off the site, beside or over the vacancy, rather than in it. The state at 0.0 Å isn't the lowest that was found. A structure with the guest over 2.4 Å from the site lies 0.19 eV lower, in rev-vdW-DF2 on the structures' mesh, and such structures weren't sought for themselves.", "rev-vdW-DF2": -4.5, "RPBE": -4.65, "BEEF-vdW": -4.74, "r²SCAN+rVV10": -4.73}, {"member": "Mg", "rev-vdW-DF2": -1.45, "RPBE": -1.33, "BEEF-vdW": -1.41, "r²SCAN+rVV10": -1.47}, {"member": "Al", "rev-vdW-DF2": -1.14, "BEEF-vdW": -1.09, "r²SCAN+rVV10": -1.16}, {"member": "Si", "rev-vdW-DF2": -1.65, "RPBE": -1.6, "BEEF-vdW": -1.66, "r²SCAN+rVV10": -1.78}, {"member": "P", "rev-vdW-DF2": -2.41, "RPBE": -2.42, "BEEF-vdW": -2.51, "r²SCAN+rVV10": -2.74}, {"member": "S", "note": "At 0.0 Å the guest lies 1.7 Å off the site, beside or over the vacancy, rather than in it. The state at 0.0 Å isn't the lowest that was found. A structure with the guest over 2.4 Å from the site lies 0.05 eV lower, in rev-vdW-DF2 on the structures' mesh, and such structures weren't sought for themselves.", "rev-vdW-DF2": -3.66, "RPBE": -3.89, "BEEF-vdW": -3.95, "r²SCAN+rVV10": -4.25}, {"member": "Cl", "note": "At 0.0 Å the guest lies 2.0 Å off the site, beside or over the vacancy, rather than in it.", "rev-vdW-DF2": -5.29, "RPBE": -5.61, "BEEF-vdW": -5.68, "r²SCAN+rVV10": -5.96}, {"member": "Sc", "rev-vdW-DF2": -1.1, "RPBE": -1.1, "BEEF-vdW": -1.1, "r²SCAN+rVV10": -1.22}, {"member": "Ti", "RPBE": -0.14}, {"member": "Mn", "BEEF-vdW": -0.61, "r²SCAN+rVV10": -0.68}, {"member": "Ni", "rev-vdW-DF2": -1.02, "RPBE": -1.0, "BEEF-vdW": -1.08, "r²SCAN+rVV10": -1.05}, {"member": "Cu", "rev-vdW-DF2": -1.1, "RPBE": -1.08, "BEEF-vdW": -1.17, "r²SCAN+rVV10": -1.11}, {"member": "Zn", "RPBE": -1.33, "BEEF-vdW": -1.42, "r²SCAN+rVV10": -1.33}, {"member": "Ga", "rev-vdW-DF2": -1.73, "RPBE": -1.68, "BEEF-vdW": -1.77, "r²SCAN+rVV10": -1.73}, {"member": "Ge", "rev-vdW-DF2": -2.27, "RPBE": -2.23, "BEEF-vdW": -2.32, "r²SCAN+rVV10": -2.36}, {"member": "As", "rev-vdW-DF2": -2.84, "RPBE": -2.84, "BEEF-vdW": -2.92, "r²SCAN+rVV10": -3.13}, {"member": "Br", "note": "At 0.0 Å the guest lies 2.1 Å off the site, beside or over the vacancy, rather than in it.", "rev-vdW-DF2": -5.62, "RPBE": -5.91, "BEEF-vdW": -5.98, "r²SCAN+rVV10": -6.37}, {"member": "Zr", "rev-vdW-DF2": -1.16, "RPBE": -1.13, "BEEF-vdW": -1.15, "r²SCAN+rVV10": -1.3}, {"member": "Nb", "rev-vdW-DF2": -0.32, "BEEF-vdW": -0.31, "r²SCAN+rVV10": -0.36}, {"member": "Mo", "rev-vdW-DF2": -0.15, "RPBE": -0.15, "r²SCAN+rVV10": -0.16}, {"member": "Ru", "rev-vdW-DF2": -0.9, "RPBE": -0.93, "BEEF-vdW": -0.98}, {"member": "Rh", "rev-vdW-DF2": -1.27, "RPBE": -1.29, "r²SCAN+rVV10": -1.34}, {"member": "Pd", "rev-vdW-DF2": -1.52, "RPBE": -1.56, "BEEF-vdW": -1.64, "r²SCAN+rVV10": -1.59}, {"member": "Ag", "rev-vdW-DF2": -1.92, "RPBE": -2.0, "BEEF-vdW": -2.08, "r²SCAN+rVV10": -1.95}, {"member": "In", "rev-vdW-DF2": -2.81, "RPBE": -2.78, "BEEF-vdW": -2.84, "r²SCAN+rVV10": -2.83}, {"member": "Sn", "rev-vdW-DF2": -3.12, "RPBE": -3.07, "BEEF-vdW": -3.12, "r²SCAN+rVV10": -3.17}, {"member": "Sb", "rev-vdW-DF2": -3.56, "RPBE": -3.5, "BEEF-vdW": -3.54, "r²SCAN+rVV10": -3.7}, {"member": "I", "note": "At 0.0 Å the guest lies 2.0 Å off the site, beside or over the vacancy, rather than in it.", "rev-vdW-DF2": -5.89, "RPBE": -6.05, "BEEF-vdW": -6.06, "r²SCAN+rVV10": -6.46}, {"member": "Hf", "rev-vdW-DF2": -0.83}, {"member": "Ta", "RPBE": -0.15, "BEEF-vdW": -0.14}, {"member": "Ir", "rev-vdW-DF2": -1.26, "RPBE": -1.31}, {"member": "Pt", "rev-vdW-DF2": -1.67, "RPBE": -1.72, "BEEF-vdW": -1.78, "r²SCAN+rVV10": -1.78}]}]}